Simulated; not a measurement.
{"formula": "CsNaTe", "space_group": "P4/nmm", "property": "point defect", "of": {"defect": "F on Te's site"}, "method": {"name": "r²SCAN+rVV10 supercell at one k-point, searched from several starting structures in PBEsol, corrected for its size, and set against HSE06's band edges", "program": "VASP 6.6.1, with our DFT code for the band edges and the permittivity, and pydefect 0.10.1 for the correction"}, "notes": ["Charges from +1 to −1 were calculated, in a supercell of 48 atoms whose images lie 13.6 Å apart. There, at one mean-value k-point, away from Γ, VASP relaxed ten defect structures with PBEsol, and then, with r²SCAN+rVV10, the best at each charge that the defect held. A relaxation stops, often at its first step in the second functional, once it is predicted to gain under 4 meV more in the first or 8 meV in the second, and that gain is counted. One that runs out of steps may have up to 50 meV left. The size correction (after Kumagai and Oba) uses a static permittivity of 7.3 to 7.6 by axis.", "The remaining notes are on the crystal's structure and ground state.", "The gap in r²SCAN+rVV10 is typically 20 to 30% too narrow, by our tests.", "With spin–orbit coupling a gap in r²SCAN+rVV10 is usually too narrow, so it needn't be nearer the real one than the gap without."], "caution": "Some of these results are doubtful; see the notes after them.", "structure": {"origin_choice": 2, "cell": {"a": 5.278, "c": 8.508}, "sites": [["Cs", "2c", 0.25, 0.25, 0.3449], ["Na", "2a", 0.75, 0.25, 0], ["Te", "2c", 0.25, 0.25, 0.7998]], "relaxed_in": "r²SCAN+rVV10", "starting_structure": "a calculated one from the Materials Project"}, "values": {"host_band_gap_eV": 2.9, "stable_charges": [1, 0], "transition_levels": [{"charges": "+1/0", "above_valence_band_eV": 2.1, "below_conduction_band_eV": 0.8}], "formation_energy_with_fermi_level_at_valence_band_top_eV": {"+1": -1.03, "0": 1.07, "-1": 4.15}, "formation_energy_with_fermi_level_in_mid_gap_eV": 0.42, "growth_for_these_energies": {"favours_the_defect": "most", "chemical_potentials_from_elements_at_0_K_eV": {"F": -5.96, "Te": -3.64}, "in_equilibrium_with": ["elemental Na", "solid NaF from the Materials Project", "solid Cs₃TeF from OQMD"]}, "unpaired_electrons": {"+1": 0, "0": 1}, "capture_of_a_carrier": {"charge_before": 0, "captures": "hole", "zero_phonon_line_eV": 2.1, "relaxation_energy_eV": 0.46, "mean_phonon_energy_meV": 21, "huang_rhys_factor": 21.6, "classical_barrier_to_nonradiative_capture_eV": 1.46, "emission_peak_if_radiative_eV": 1.64, "emission_width_at_300_K_eV": 0.37}}, "ground_state": {"method": "r²SCAN+rVV10", "program": "our DFT code", "energy_above_hull_meV_per_atom": 0, "magnetic_order": "none"}, "notes_on_the_results": {"notes": ["Aligned by the mean electrostatic potential, HSE06's valence-band top lies 0.28 eV below r²SCAN+rVV10's, and its conduction-band bottom 0.03 eV above r²SCAN+rVV10's, whose gap is 2.59 eV with the supercell's settings. These values leave out spin–orbit coupling, which narrows the ground state's gap by 0.25 eV. Unless it is said below, a deep level stays put while those edges move, so its depth changes by that edge's shift.", "No negative state was found to be stable in the gap (though the crossing (0/−1) lies only 0.19 eV inside the conduction band).", "At a charge of +1, it has 4 Na at 2.39 Å and 1 Cs at 3.19 Å, where Te had 4 Na at 3.14 Å and 5 Cs at 3.87 to 3.93 Å (of which 5 Cs are now 4.89 to 5.76 Å away), and lies 1.6 Å off the site. At a charge of 0, with one unpaired electron and 54% of the atoms' spin on five Cs and one F, it has 4 Na at 2.32 Å and 1 Cs at 2.91 Å, where Te had 4 Na at 3.14 Å and 5 Cs at 3.87 to 3.93 Å (of which 5 Cs are now 5.00 to 5.94 Å away), and lies 1.9 Å off the site.", "At a charge of 0 the defect can capture a hole from the valence-band top, which frees 2.10 eV. The atoms then move, by 3.7 amu^½ Å in mass-weighted distance, and give 0.46 eV to phonons, so the emission peaks at 1.64 eV. Of that relaxation, 0.20 eV is the correction for the cell's size, mostly for the ions' polarisation beyond it. The motion and its forces are only those within the cell. By the forces that set off that motion, the phonons' mean energy is 21 meV, and so the Huang–Rhys factor is 22. That makes the band 0.23 eV wide at half its height in the cold, and 0.37 eV at 300 K. The two states' parabolas cross 1.5 eV up, which is the classical barrier to capture without light. Any error in HSE06's gap passes into these energies. Stiff modes rule the phonons' mean energy, so the Huang–Rhys factor is a lower bound. In our tests in GaN, this method's emission peaks were 0.15 to 0.9 eV too low.", "F₂ is taken as no richer than at 1000 K and 1 bar, and all else is at 0 K. With the Fermi level less than 1.03 eV above the valence-band top its energy is below zero, so it would form until it had pushed the Fermi level back.", "At a charge of −1, where it isn't stable, the last carriers may be the band's own, which only so small a cell holds near the defect. Only the nearest neighbours are listed, so longer bonds may be left out. HSE06 often makes so wide a gap too narrow, by a few tenths of an eV or, in the widest, by over 2 eV, so levels may lie further from one edge or both than is given, and one just inside the true gap may be missed. The edges' error also passes into the formation energies of charged states, and of those with a shallow or localised carrier.", "The remaining notes are on the crystal's structure and ground state.", "Learned potentials relaxed some other structures of this formula and put them higher, and DFT didn't calculate them, so one may still be lower."], "on_the_method": {"known_error": "Twenty donors' levels were 0.15 eV from measured ones on average, but the seven deeper than 0.1 eV were 0.4 off and the worst 1.4; formation energies were 0.5 eV off for Schottky and Frenkel pairs, nearly all in halides, and a like calculation of neutral oxygen vacancies was 0.8 eV off."}}, "run_times": {"this_property": ["Our DFT code, r²SCAN single point, 2 runs (6 atoms): 7 s (36 k-points) and 8 s (150 k-points) on 4 vCPUs (AMD EPYC).", "Our DFT code, r²SCAN single point with band energies, 2 runs (6 atoms, 36 k-points): 8 s (bands at 12 k-points) and 12 s (bands at 46 k-points) on 4 vCPUs (AMD EPYC).", "Our DFT code, HSE06 single point with band energies (6 atoms, 75 k-points, bands at 2 k-points): 43 s on 16 vCPUs (Intel Xeon).", "Our DFT code, r²SCAN single point with band energies (6 atoms, 72 k-points, bands at 4 k-points): 13 s on 4 vCPUs (Intel Xeon).", "Our DFT code, r²SCAN DFPT Γ-point phonons, permittivity and Born charges with their ground state (6 atoms, 64 k-points, further k-points of its own for the field's response): 15 s on 16 vCPUs (AMD EPYC).", "pydefect, finite-size charge corrections, 11 runs: 2 to 3 s each on 4 vCPUs (Intel Xeon), summing to 26 s.", "Its runs, timed or not, include those on the perfect crystal, and any on an element, but not those behind its hull of competing phases."]}}